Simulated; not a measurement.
{"material": "amorphous Fe₆₅P₁₈Sc₁₁C₆", "nominal_atomic_percent": {"C": 6.0, "Fe": 65.0, "P": 18.0, "Sc": 11.0}, "how_its_cells_were_made": "The learned potential PET-OMat-S 1.0 cooled 4 melts of about 100 atoms (starting temperature 2500 to 2700 K) at 69 to 75 K/ps, with its pressure corrected to DFT's, to 45% of their starting temperature, and then to 300 K in a few ps. VASP, in r²SCAN at one k-point, with collinear spin from a ferromagnetic start, then relaxed each glass's atoms and volume at 0 K. So fast a quench leaves more disorder than a real glass has, and the composition may really crystallise or unmix.", "cell": "Number 4 of 4. One cell's values scatter about the glass's.", "atoms_in_the_cell": {"C": 6, "Fe": 67, "P": 19, "Sc": 11}, "structure": {"method": "A learned potential's quench, relaxed in r²SCAN by VASP.", "cubic_cell_side_angstrom": 10.999, "positions_angstrom": {"C": [[2.07, 5.11, 8.25], [3.59, 1.84, 7.68], [7.46, 10.99, 6.16], [5.46, 10.64, 0.98], [4.5, 3.45, 4.9], [6.45, 9.98, 3.68]], "Fe": [[10.47, 2.62, 3.46], [0.82, 6.48, 8.47], [9.17, 4.73, 4.63], [2.79, 2.96, 6.02], [0.34, 1.61, 6.21], [2.78, 8.82, 10.89], [7.2, 5.29, 9.9], [7.34, 0.84, 7.83], [7.48, 7.16, 0.53], [10.06, 8.45, 8.03], [1.37, 7.82, 6.42], [6.76, 4.91, 1.44], [4.28, 4.51, 1.8], [3.24, 6.58, 0.78], [1.23, 1.1, 2.1], [0.67, 7.28, 1.89], [3.16, 8.42, 2.26], [8.35, 1.56, 10.31], [3.51, 9.3, 7.23], [8.03, 9.75, 4.7], [5.2, 8.72, 0.48], [10.26, 0.33, 0.41], [10.81, 4.83, 2.45], [3.47, 3.86, 8.13], [1.73, 3.37, 2.04], [4.99, 10.25, 2.69], [7.56, 3.39, 8.22], [9.61, 1.83, 8.03], [1.38, 8.79, 8.78], [7.6, 6.13, 7.2], [8.83, 10.52, 9.34], [2.74, 10.86, 9.04], [1.0, 10.2, 6.66], [8.39, 3.46, 2.71], [0.32, 4.07, 5.41], [9.84, 8.71, 3.07], [3.51, 0.05, 0.74], [0.13, 6.59, 4.23], [3.09, 4.39, 4.04], [10.36, 6.17, 6.44], [0.9, 9.72, 1.8], [1.1, 8.94, 4.09], [4.86, 4.19, 10.32], [1.45, 0.4, 4.44], [10.13, 8.54, 5.67], [9.41, 5.43, 0.45], [0.5, 3.99, 7.84], [4.95, 0.26, 8.09], [6.14, 10.76, 10.19], [9.61, 5.77, 8.64], [2.12, 5.49, 6.3], [9.72, 0.52, 2.75], [0.05, 0.03, 8.84], [9.43, 3.76, 9.68], [5.61, 10.46, 5.52], [10.36, 2.8, 1.0], [1.67, 1.5, 10.82], [6.08, 3.37, 3.76], [1.71, 1.91, 8.22], [8.49, 7.11, 4.82], [2.7, 6.84, 4.14], [9.35, 10.67, 6.84], [3.92, 1.96, 9.69], [8.95, 6.54, 2.48], [6.65, 0.97, 3.77], [3.34, 9.39, 4.88], [3.19, 0.49, 6.3]], "P": [[8.18, 7.34, 9.18], [2.77, 10.48, 2.94], [5.68, 4.77, 8.05], [3.46, 2.52, 0.86], [1.42, 7.05, 10.52], [9.32, 4.06, 6.92], [3.59, 7.36, 6.13], [6.51, 7.79, 5.66], [4.47, 9.29, 9.29], [7.22, 5.35, 3.62], [0.03, 2.33, 9.72], [10.35, 10.65, 4.79], [7.52, 9.06, 10.4], [5.36, 6.3, 0.42], [8.11, 3.48, 0.44], [1.21, 10.33, 10.67], [1.55, 2.61, 4.15], [2.09, 5.52, 2.34], [6.19, 1.92, 9.45]], "Sc": [[3.79, 6.67, 8.79], [6.01, 1.96, 1.13], [5.84, 7.61, 3.08], [6.89, 9.15, 7.74], [1.74, 4.38, 10.47], [8.6, 1.94, 5.31], [5.22, 5.46, 5.57], [7.64, 10.1, 1.71], [10.14, 8.41, 10.84], [3.93, 1.7, 3.54], [5.51, 2.36, 6.49]]}}, "density": {"method": "The volume that VASP's r²SCAN gave after the learned potential's quench.", "known_error": "Against 31 measured amorphous metals it was 3% high on average, and its root-mean-square error in a change was 9%.", "g_per_cm3": 6.11}}